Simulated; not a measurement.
{"material": "amorphous SiO₂/largely crystalline HfO₂ with an oxide layer of 75% Be and 25% Ca", "family": "dipole layers between amorphous silica and largely crystalline hafnia", "design": {"dopant": "Be", "codopant": "Ca", "share": 25}, "added_cations_1e14_per_cm2": {"Be": 5.44, "Ca": 1.81}, "method": "Learned potentials made this structure. NEP89 quenched the two films, and PET-MAD relaxed them, and then, with every mass set to 25 u, melted the middle of the stack at 5000 K, held it at 3200 K for 4.5 ps, cooled it to 1400 K in 9 ps and then to 100 K, and relaxed it. r²SCAN at 500 eV (PAW, Γ point, dipole correction) then relaxed it for up to 12 steps, towards 0.12 eV/Å. Atoms tagged 0 stayed where the potentials put them, and those tagged 2 moved as one body. The undoped stacks' and crystalline oxides' values were calculated beforehand in the DFT code, with the same PAW files. A threshold shift is the vacuum step of a blank, which is the same stack with a layer of HfO₂, less this stack's.", "check_against_measurements": "This method missed its check: for six elements, differences between mean shifts were 0.32 V off, where 0.25 was allowed and predicting no change gives 0.44. That supports a large change's direction, and not its size. The other quantities are unchecked. No measured shift was compared for Be. No measured shift was compared for Ca.", "limits": "There is no silicon channel, gate metal or fixed charge, and the layer was put at the interface by hand. The potentials have no explicit long-range electrostatics. PET-MAD's energies favour large dipoles more than r²SCAN's do, so it probably exaggerates differences between layers. The slab's free faces can set its gap. The melt's height is fixed by an assumed volume for each oxide, which the added thickness mostly repeats.", "note": "This is one small glass. Its step scatters from glass to glass by 0.6 to 1.2 V, depending on the layer, so only the mean of many is a prediction. A state's shares are as the DFT code divides it among the atoms, and another division would give other shares.", "zero_of_the_shifts": "The blank only adds HfO₂ to HfO₂, which should shift nothing, yet its vacuum step lies 0.26 ± 0.05 V from that of the stack with no layer, for an unknown cause. So the zero of these shifts is unsure by about that much, and those from the blank were mostly more negative than the measured ones. This layer's mean shift is negative from the blank and positive from the stack with no layer, so the calculation doesn't show which way it moves a threshold.", "threshold_shift_of_all_cells_V": {"mean": -0.222, "standard_error": 0.069, "cells": 128, "mean_from_the_stack_with_no_layer": 0.042}, "r2SCAN": {"vacuum_step_hafnia_less_silica_eV": -0.761, "slab_gap_eV": 4.497, "highest_filled_state_shares": {"O": 0.96, "Si": 0.0, "Hf": 0.04, "Be": 0.0, "Ca": 0.0}, "lowest_empty_state_shares": {"O": 0.4, "Si": 0.0, "Hf": 0.6, "Be": 0.0, "Ca": 0.0}, "threshold_shift_V": -1.242, "largest_force_left_eV_per_angstrom": 0.045, "dopants": {"Be": {"effective_coordination_number": 2.92, "oxygen_bond_angstrom": 1.548, "share_of_its_oxygens_on_Si": 0.38, "share_of_its_oxygens_on_Hf": 0.62}, "Ca": {"effective_coordination_number": 5.18, "oxygen_bond_angstrom": 2.425, "share_of_its_oxygens_on_Si": 0.7, "share_of_its_oxygens_on_Hf": 0.5}}, "Si_O_Si_bridges": 41, "oxygens_on_one_Si": 14, "O_O_bonds": 0}, "structure_from_the_learned_potentials": {"cell_angstrom": [10.5, 10.5, 29.0], "elements": "O O Si O Si Si Si O O O O Si O O O O O O O Si O Si O Si O Si Si O O Si O Si O O O O O Si O O Si O Si Si O O Si O O O O Si Si O O O Si O Si O O O O O O O O Si O Si Si O Hf O O Hf O Hf O O Hf O Hf O O O O O Hf Hf O O Hf O O O O Hf O O Hf O O O O O O O Hf Hf O O O O Hf O Hf O Hf Hf O O Hf Hf Hf O O Hf O O Hf O Hf O O O O Hf O Hf O O O O O Be Ca O Ca O O O O Be O O Be Be Be Be", "tags": "0111000110110110100101010110110110111100010001011111101100011000100111012211111112222121122112112121121111221221212222211222112122222111221121211111111111111111", "positions_angstrom": [[1.367, 3.552, 9.469], [10.171, 3.53, 11.393], [6.879, 4.859, 10.006], [2.985, 2.988, 14.035], [2.68, 0.043, 7.674], [1.785, 3.06, 7.973], [7.221, 2.867, 6.358], [4.012, 0.34, 12.301], [9.092, 9.773, 11.499], [1.906, 1.447, 7.906], [6.547, 0.587, 11.455], [3.095, 9.485, 12.314], [5.672, 4.278, 9.061], [4.518, 10.416, 15.933], [5.425, 6.088, 13.801], [3.459, 10.0, 9.02], [0.485, 2.229, 14.817], [0.466, 3.497, 7.048], [2.461, 7.602, 9.0], [0.072, 1.064, 15.778], [6.526, 1.433, 5.957], [4.604, 9.054, 15.038], [8.234, 2.994, 7.71], [7.933, 0.097, 10.678], [9.153, 5.465, 6.98], [6.641, 5.625, 12.838], [8.779, 2.711, 11.313], [6.089, 9.77, 7.191], [8.771, 1.44, 10.307], [5.334, 1.278, 12.268], [8.081, 5.749, 9.299], [0.08, 9.074, 11.315], [1.15, 10.331, 15.896], [5.876, 3.805, 6.571], [9.168, 0.2, 15.553], [10.25, 7.492, 11.578], [6.179, 5.629, 11.269], [1.226, 3.407, 11.042], [10.291, 7.312, 8.293], [7.688, 7.738, 7.768], [4.943, 3.433, 7.882], [8.377, 7.996, 16.44], [8.811, 6.591, 8.101], [9.366, 3.856, 6.828], [3.839, 0.305, 6.526], [3.691, 8.49, 11.163], [5.399, 0.698, 6.923], [2.33, 4.36, 11.878], [7.981, 6.548, 12.863], [7.01, 4.186, 13.537], [3.535, 8.897, 13.746], [9.515, 7.049, 12.97], [7.365, 2.655, 13.932], [5.242, 8.067, 8.981], [7.62, 3.651, 10.759], [1.4, 4.668, 15.337], [3.756, 8.474, 9.552], [8.5, 3.417, 5.438], [6.584, 8.789, 8.358], [4.584, 2.691, 11.829], [10.434, 5.859, 13.606], [1.533, 9.385, 7.378], [3.312, 3.668, 7.671], [7.314, 9.8, 9.407], [5.965, 1.731, 13.727], [0.505, 9.265, 9.77], [5.182, 1.82, 8.113], [0.121, 5.68, 15.225], [8.449, 2.188, 12.82], [3.08, 2.951, 12.414], [1.046, 8.33, 8.556], [1.448, 9.556, 12.162], [8.383, 9.621, 22.027], [4.885, 0.557, 23.554], [6.869, 9.968, 17.824], [1.442, 0.104, 18.13], [10.336, 1.419, 17.387], [4.691, 5.287, 18.0], [8.623, 9.393, 19.884], [3.045, 9.144, 17.838], [10.048, 2.801, 19.324], [10.131, 5.489, 21.746], [1.379, 4.37, 22.031], [3.133, 0.233, 21.743], [3.132, 5.481, 21.736], [6.163, 8.778, 14.788], [10.133, 0.238, 21.735], [7.352, 7.434, 18.941], [1.27, 5.365, 18.393], [6.633, 6.957, 23.128], [1.381, 0.555, 23.556], [1.455, 6.872, 19.785], [4.872, 0.149, 18.157], [1.378, 2.998, 23.505], [2.984, 6.602, 17.803], [10.406, 4.011, 17.889], [4.878, 2.999, 23.509], [8.105, 6.059, 17.462], [3.131, 2.955, 21.549], [9.624, 8.343, 13.911], [6.614, 3.009, 19.369], [8.38, 5.809, 23.562], [1.928, 2.046, 11.649], [3.02, 4.077, 18.004], [1.381, 4.128, 19.966], [1.283, 1.601, 19.534], [10.132, 8.212, 21.548], [6.632, 8.21, 21.545], [10.098, 8.753, 15.782], [10.133, 6.959, 23.134], [4.882, 5.808, 23.55], [4.724, 9.437, 19.828], [10.133, 2.962, 21.548], [8.391, 4.02, 19.977], [3.133, 6.954, 23.124], [3.132, 8.207, 21.54], [10.134, 1.706, 23.129], [6.634, 0.238, 21.738], [6.633, 1.704, 23.133], [3.117, 2.654, 19.446], [8.25, 1.811, 18.821], [8.384, 0.556, 23.555], [1.382, 9.621, 22.027], [3.133, 1.704, 23.133], [10.246, 8.114, 19.494], [4.915, 6.792, 19.521], [8.382, 8.251, 23.501], [3.216, 7.948, 19.529], [4.882, 8.249, 23.498], [8.384, 2.997, 23.503], [4.882, 4.366, 22.03], [6.633, 5.485, 21.739], [8.383, 4.373, 22.033], [3.141, 1.297, 17.802], [9.895, 6.471, 18.41], [9.201, 5.379, 15.9], [1.384, 8.249, 23.5], [4.884, 9.62, 22.027], [4.825, 4.128, 19.805], [7.853, 1.092, 17.007], [1.384, 5.808, 23.557], [6.68, 4.617, 18.054], [6.627, 2.959, 21.552], [1.445, 9.423, 19.885], [10.497, 9.142, 17.809], [6.282, 7.369, 20.049], [4.498, 2.314, 15.72], [4.623, 4.764, 15.974], [3.155, 5.988, 14.393], [6.437, 6.552, 16.308], [7.721, 2.448, 15.471], [6.009, 1.881, 17.435], [3.947, 7.725, 15.758], [1.557, 3.263, 14.74], [4.921, 1.608, 19.638], [0.8, 7.066, 15.839], [3.07, 7.873, 16.924], [7.6, 8.985, 18.81], [5.628, 5.718, 15.324], [6.976, 7.925, 15.735]]}, "structure_after_r2SCAN": {"cell_angstrom": [10.5, 10.5, 29.0], "elements": "O O Si O Si Si Si O O O O Si O O O O O O O Si O Si O Si O Si Si O O Si O Si O O O O O Si O O Si O Si Si O O Si O O O O Si Si O O O Si O Si O O O O O O O O Si O Si Si O Hf O O Hf O Hf O O Hf O Hf O O O O O Hf Hf O O Hf O O O O Hf O O Hf O O O O O O O Hf Hf O O O O Hf O Hf O Hf Hf O O Hf Hf Hf O O Hf O O Hf O Hf O O O O Hf O Hf O O O O O Be Ca O Ca O O O O Be O O Be Be Be Be", "tags": "0111000110110110100101010110110110111100010001011111101100011000100111012211111112222121122112112121121111221221212222211222112122222111221121211111111111111111", "positions_angstrom": [[1.367, 3.552, 9.469], [10.186, 3.41, 11.419], [6.896, 4.827, 10.004], [2.899, 2.659, 13.988], [2.68, 0.043, 7.674], [1.785, 3.06, 7.973], [7.221, 2.867, 6.358], [3.974, 0.239, 12.39], [9.084, 9.693, 11.509], [1.906, 1.447, 7.906], [6.529, 0.463, 11.496], [3.076, 9.362, 12.349], [5.672, 4.278, 9.061], [4.473, 10.113, 15.934], [5.32, 5.872, 13.764], [3.459, 10.0, 9.02], [0.409, 1.897, 14.77], [0.466, 3.497, 7.048], [2.461, 7.602, 9.0], [-0.013, 0.757, 15.758], [6.526, 1.433, 5.957], [4.577, 8.765, 15.029], [8.234, 2.994, 7.71], [7.925, 0.03, 10.712], [9.153, 5.465, 6.98], [6.593, 5.493, 12.844], [8.768, 2.641, 11.331], [6.089, 9.77, 7.191], [8.747, 1.374, 10.326], [5.316, 1.151, 12.305], [8.081, 5.749, 9.299], [0.065, 8.985, 11.312], [1.073, 10.03, 15.877], [5.876, 3.805, 6.571], [9.082, -0.1, 15.536], [10.206, 7.395, 11.515], [6.151, 5.528, 11.27], [1.228, 3.303, 11.03], [10.291, 7.312, 8.293], [7.688, 7.738, 7.768], [4.943, 3.433, 7.882], [8.328, 7.68, 16.412], [8.811, 6.591, 8.101], [9.366, 3.856, 6.828], [3.839, 0.305, 6.526], [3.709, 8.454, 11.154], [5.399, 0.698, 6.923], [2.328, 4.188, 11.931], [7.919, 6.442, 12.839], [7.004, 4.073, 13.574], [3.518, 8.695, 13.735], [9.472, 6.902, 12.903], [7.34, 2.534, 13.969], [5.242, 8.067, 8.981], [7.665, 3.619, 10.729], [1.288, 4.364, 15.181], [3.756, 8.474, 9.552], [8.5, 3.417, 5.438], [6.584, 8.789, 8.358], [4.579, 2.549, 11.809], [10.351, 5.66, 13.489], [1.533, 9.385, 7.378], [3.312, 3.668, 7.671], [7.314, 9.8, 9.407], [5.933, 1.619, 13.757], [0.505, 9.265, 9.77], [5.182, 1.82, 8.113], [0.033, 5.4, 15.103], [8.405, 2.1, 12.818], [3.06, 2.731, 12.382], [1.046, 8.33, 8.556], [1.434, 9.421, 12.175], [8.28, 9.22, 21.988], [4.782, 0.156, 23.516], [6.783, 9.63, 17.781], [1.365, -0.23, 18.102], [10.277, 1.117, 17.361], [4.59, 4.938, 17.972], [8.518, 9.01, 19.836], [2.96, 8.805, 17.792], [9.957, 2.454, 19.271], [10.028, 5.088, 21.707], [1.276, 3.969, 21.992], [3.03, -0.168, 21.704], [3.028, 5.079, 21.698], [6.137, 8.499, 14.777], [10.03, -0.163, 21.696], [7.236, 7.072, 18.872], [1.167, 5.016, 18.353], [6.53, 6.555, 23.089], [1.278, 0.154, 23.517], [1.362, 6.499, 19.741], [4.799, -0.206, 18.14], [1.276, 2.596, 23.467], [2.889, 6.263, 17.73], [10.26, 3.705, 17.847], [4.775, 2.598, 23.47], [8.035, 5.695, 17.405], [3.028, 2.554, 21.51], [9.626, 8.167, 13.865], [6.524, 2.658, 19.324], [8.277, 5.408, 23.523], [1.93, 1.894, 11.512], [2.926, 3.722, 17.95], [1.274, 3.758, 19.908], [1.195, 1.242, 19.505], [10.029, 7.811, 21.51], [6.529, 7.809, 21.506], [10.039, 8.448, 15.776], [10.03, 6.558, 23.095], [4.779, 5.406, 23.512], [4.639, 9.051, 19.789], [10.03, 2.561, 21.509], [8.293, 3.652, 19.932], [3.03, 6.553, 23.085], [3.029, 7.805, 21.502], [10.031, 1.304, 23.09], [6.531, -0.164, 21.699], [6.53, 1.302, 23.094], [3.029, 2.299, 19.409], [8.161, 1.461, 18.764], [8.28, 0.154, 23.516], [1.279, 9.219, 21.988], [3.03, 1.302, 23.095], [10.157, 7.774, 19.459], [4.811, 6.423, 19.48], [8.279, 7.85, 23.462], [3.11, 7.589, 19.482], [4.778, 7.847, 23.46], [8.281, 2.596, 23.464], [4.779, 3.965, 21.992], [6.53, 5.084, 21.7], [8.28, 3.971, 21.994], [3.068, 0.958, 17.781], [9.811, 6.156, 18.35], [9.13, 5.089, 15.798], [1.282, 7.848, 23.461], [4.781, 9.219, 21.988], [4.722, 3.754, 19.755], [7.747, 0.776, 16.956], [1.281, 5.407, 23.518], [6.579, 4.28, 18.006], [6.524, 2.557, 21.513], [1.361, 9.052, 19.849], [10.415, 8.825, 17.787], [6.176, 7.024, 19.994], [4.351, 2.014, 15.746], [4.527, 4.477, 15.915], [3.056, 5.702, 14.361], [6.412, 6.222, 16.222], [7.722, 2.233, 15.482], [5.918, 1.567, 17.393], [3.902, 7.426, 15.713], [1.457, 2.943, 14.647], [4.842, 1.24, 19.61], [0.74, 6.761, 15.741], [3.007, 7.547, 16.876], [7.508, 8.62, 18.742], [5.53, 5.439, 15.273], [6.936, 7.612, 15.706]]}, "run_times": ["melt and quench of 2 cells with the learned potential PET-MAD, 64 runs (160 atoms): 3,147 to 11,234 s each on 4 vCPUs (AMD EPYC, Intel Xeon).", "r²SCAN relaxation, 128 runs (160 atoms): 100 to 1,109 s each on 16 vCPUs (AMD EPYC, Intel Xeon).", "HSE06 single point, 4 runs (160 atoms): 388 to 697 s each on 16 vCPUs (AMD EPYC, Intel Xeon)."]}